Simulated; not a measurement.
{"fragment": "Al(CH3)2", "formula": "AlC2H6", "covered_by": "CO*, 12 in the cell, or 11.2 a nm²", "face": "RuAl(100)", "about": "Part of a network of reactions for the thermal atomic layer deposition of RuAl on itself. The slab was cut from the crystal at rev-vdW-DF2's lattice (a = 2.993 Å), and is 8.8 Å thick, with its lowest 57% of atoms held and Al outermost. In rev-vdW-DF2 it had the lowest surface energy of 8 endings of 5 low-index faces that aren't polar, each in its smallest cell, at chemical potentials midway between those of the film's equilibria with its two neighbouring solids. In rev-vdW-DF2's tests of this slab with Cl, CO and an adatom, a finer k-mesh than the energies' moved an energy of adsorption by up to 0.02 eV (0.9%), a wider cell (where the site was the same) by 0.02 eV (0.9%), and more held layers by 0.02 eV (1.2%), where the percentages are of those energies' mean size.", "method": "Plane-wave PAW DFT in our DFT code. rev-vdW-DF2 made the structures and vibrations, from starts that learned potentials proposed, and r²SCAN+rVV10, optB88-vdW and RPBE are single points on those structures. optB88-vdW is close kin to rev-vdW-DF2, so their agreement shows little. RPBE has no dispersion, so it binds large fragments too weakly, to the slab and to each other. A star marks what is adsorbed. Energies are electronic, with no zero-point energy unless they say so. PET-MAD ran with D3 dispersion. The slab is Al48Ru36, with its lowest 48 atoms held, in a cell of 1.07 nm² by 27.5 Å, with a dipole correction. Its k-mesh is 2×2 shifted for structures and 3×3 for energies, which are extrapolated from a Gaussian smearing of 0.2 eV. Each energy had a search for lower electronic states. rev-vdW-DF2's also tested for a magnet, and the other methods have spin only where it found one. In a bond or a structure the slab's atoms are marked (s) and the layer's (l), and z is from the slab's highest atom under the layer alone. Atoms count as bonded within 1.22 times the sum of their covalent radii plus 0.1 Å, and hollows of different stacking aren't told apart. Wavenumbers are with the slab held still, so by the reduced mass the stretch of a bond to one of its atoms is too low, by up to about half where that atom is much the lighter. The layer is held still too, so the stretch of a heavy atom's bond to one of its light atoms can be several times too low. The layer's copies are spectators, and whatever the equation names is added to them. Every structure has that same count, which stay whole on the slab but are arranged anew, and its energy is taken against the layer alone, as its own search arranged it, which needn't be the lowest way. What is added can squeeze the spectators into the rest of a small cell, which can cost more than on a wide face at this coverage. Only a metal atom that is added, bare or in a complex, may bond to spectators, and not if one of its ligands is their like. Any other bond to one counts as another species, and so as another step. Whether such a layer would form, or last at a process's temperature, isn't tested here.", "the_layer_alone_in_rev-vdW-DF2": {"copies_by_their_bonds": {"C to 1 Al": 12}}, "known_errors": ["Against 9 binding energies of H, O and small molecules on Ru, Rh and Ir, derived from measurements, the mean absolute error was 0.33 eV (29% of the mean size) in rev-vdW-DF2, 0.49 (43%) in r²SCAN+rVV10, 0.33 (29%) in optB88-vdW and 0.29 (25%) in RPBE. In rev-vdW-DF2, all of them were too strong. RPBE's error is mostly that of NH₃ and two alkanes, which it binds too weakly or not at all. In rev-vdW-DF2, 7 differences between them of over 0.2 eV (0.61 on average) were 25% off, and 100% had the right sign. So rev-vdW-DF2 missed our pass mark (0.2 eV and 25%, with differences under 50% off and 85% right in sign). Trends between faces are barely tested. No measured case had a halogen, a precursor or a large ligand, or was on Mo or a compound.", "In all 26 whole reactions that were checked against tabulated enthalpies (of metal halides, carbonyls and RuO₄), all four methods put the way from the gaseous precursor to the film too far uphill, by a mean 1.6 to 1.9 eV a molecule (47% to 57% of the mean size). Their spread doesn't show this error, and how it's shared among the steps is unknown.", "That check is of clean faces. Among spectators only two values were checked, water's binding among O on Ru and CO's barrier to burning among O on Rh (with 0.44 of a layer, against the measured 0.5), and the mean absolute error was 0.18 eV (20% of the mean size) in rev-vdW-DF2, 0.33 (37%) in r²SCAN+rVV10, 0.18 (21%) in optB88-vdW and 0.27 (30%) in RPBE. These are too few for a pass.", "A lower arrangement may exist. A fragment that is no step's reactant has seldom had such a start.", "Of 161 random states and tops on covered faces, a search twice as long from another seed found one lower by over 0.1 eV for 29 (18%), by 1.12 eV at most, and only a higher one for 25. It found one for 1 of the 2 that had none.", "In 14 random cases with no spin in the narrower cells, VASP's r²SCAN+rVV10 gave the saddles' heights over their two ends within 0.008 eV of this program's on average (1.0% of their mean size), and 0.04 eV at worst."], "search": "The learned potential PET-MAD relaxed 68 starts, and then 72 changes to the lowest. One more had DFT's state on the clean face, held while the spectators settled. Some were set aside, as two spectators came within bonding distance (64 starts); a spectator rose out of contact with the slab (1 start). Another learned potential relaxed the lowest again. DFT relaxed 6 of the proposed structures.", "reaction": "Al(solid) + 2 CH4(g) → Al(CH3)2* + H2(g)", "its_energy_eV": {"covered": {"rev-vdW-DF2": 2.17, "r²SCAN+rVV10": 1.93, "optB88-vdW": 2.18, "RPBE": 4.1, "range": "2.17 eV, 84% of their mean size (0.25 eV without RPBE)", "signs": "agree"}, "clean": {"rev-vdW-DF2": 0.85, "r²SCAN+rVV10": 0.88, "optB88-vdW": 0.69, "RPBE": 1.46}}, "rise_from_the_clean_face_eV": {"rev-vdW-DF2": 1.32, "r²SCAN+rVV10": 1.05, "optB88-vdW": 1.49, "RPBE": 2.64, "range": "1.59 eV, 98% of their mean size (0.44 eV without RPBE)", "signs": "agree"}, "in_rev-vdW-DF2": {"bonded": "Al to 1 Al; Al to a spectator's O; Al to a spectator's C", "bonded_on_the_clean_face": "Al to 4 Al and 1 Ru; C to 1 Al", "bonds_to_the_slab_Å": {"Al1–Al(s)": [3.16]}, "own_bonds_Å": {"Al1–C2": 1.97, "C2–H3": 1.09, "C2–H4": 1.1, "C2–H5": 1.1, "Al1–C6": 1.96, "C6–H7": 1.09, "C6–H8": 1.1, "C6–H9": 1.1}, "bader_charge_e": 0.9, "bader_charges_e": {"Al1": 2.31, "C2": -0.7, "H3": -0.0, "H4": -0.01, "H5": -0.0, "C6": -0.7, "H7": -0.0, "H8": 0.0, "H9": -0.01}, "work_function_eV": {"the_layer_alone": 5.19, "with_it": 5.17}, "wavenumbers_cm-1": "105 119 127 170 185 217 290 306 322 564 609 613 671 681 729 1183 1198 1397 1407 1412 1426 2922 2926 2978 2984 3076 3117", "to_the_nearest_spectators_Å": ["Al1–O(l) 1.89", "Al1–C(l) 2.08", "H7–O(l) 2.26", "H7–O(l) 2.53"], "structure_Å": "Al1 0.00 0.00 2.92; C2 1.08 -0.66 4.42; H3 2.08 -1.09 4.29; H4 1.19 0.20 5.11; H5 0.46 -1.40 4.96; C6 -1.71 0.56 3.71; H7 -2.42 1.18 3.17; H8 -2.26 -0.34 4.04; H9 -1.41 1.10 4.62; Al(s) -1.20 -0.36 0.02; O(l) 0.77 1.18 1.66; C(l) 0.56 -0.23 0.93; O(l) -3.58 0.07 1.59; O(l) -1.97 3.67 3.13"}, "notes": ["Al(CH3)2* is bound differently on the clean face (Al to 4 Al and 1 Ru; C to 1 Al), so the two faces' values are of unlike states."], "doubts": ["Some of these results are doubtful; see the notes after them."], "notes_on_the_results": {"doubts": ["In rev-vdW-DF2 3 of 6 starts of Al(CH3)2* didn't stay as they were. The lowest of those bonded to a spectator, or changed or pushed off one, 2.16 eV below the given state, which may be short-lived."]}, "run_times": ["a search for a fragment's layers with the learned potential PET-MAD (132 atoms): 3,800 s on 16 vCPUs (AMD EPYC).", "anneals by molecular dynamics, and relaxations with a learned potential, and not DFT (108 atoms): 190 s on one shared H100.", "relaxations with a learned potential, and not DFT, 2 runs (108 to 117 atoms): 2 to 3 s each on one shared H100.", "rev-vdW-DF2 relaxation of a slab in our DFT code, 11 runs (108 to 117 atoms): 61 to 534 s each on 16 vCPUs (AMD EPYC, Intel Xeon).", "rev-vdW-DF2 single point on a slab in our DFT code, with a search for lower electronic states, 4 runs (108 to 117 atoms): 46 to 248 s each on 16 vCPUs (AMD EPYC, Intel Xeon).", "a search for a fragment's poses with the learned potential PET-MAD (93 atoms): 496 s on 16 vCPUs (AMD EPYC).", "a search for a fragment's poses among spectators with the learned potential PET-MAD (117 atoms): 1,128 s on 16 vCPUs (Intel Xeon).", "a search for spectators' places around a held fragment with the learned potential PET-MAD (117 atoms): 313 s on 16 vCPUs (Intel Xeon).", "r²SCAN+rVV10 single point on a slab in our DFT code, with a search for lower electronic states, 2 runs (108 to 117 atoms): 123 to 197 s each on 16 vCPUs (AMD EPYC, Intel Xeon).", "optB88-vdW single point on a slab in our DFT code, with a search for lower electronic states, 2 runs (108 to 117 atoms): 68 to 95 s each on 16 vCPUs (Intel Xeon).", "RPBE single point on a slab in our DFT code, with a search for lower electronic states, 2 runs (108 to 117 atoms): 34 to 40 s each on 16 vCPUs (AMD EPYC).", "rev-vdW-DF2 force constants of an adsorbate by finite differences in our DFT code, 2 runs (117 atoms): 420 to 705 s each on 16 vCPUs (AMD EPYC, Intel Xeon)."]}